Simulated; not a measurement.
{"conductor": "RuAl (CsCl type)", "boundary": "Σ3 (111)[1-10] symmetric tilt boundary", "disorientation_deg": 60.0, "guest": "Cl in place of Ru", "series": ["The resistance that guests add to the Σ3 (111)[1-10] symmetric tilt boundary of RuAl (CsCl type)", "The resistance that Cl adds to conductors' grain boundaries"], "method": "Landauer transmission at zero bias between two semi-infinite perfect crystals, from plane-wave PAW DFT in our DFT code, in r²SCAN, PBEsol and LAK (the meta-GGA of Lebeda, Aschebrock and Kümmel), all on one structure. The junction's potential comes from a slab of 55 atoms, with about 15 Å or more of each crystal, k-points that span 38 Å or more, a Gaussian smearing of 0.1 eV and no search for lower electronic states. Each crystal's potential comes from a bulk run of its own. The plane waves fade out smoothly around 450 eV in r²SCAN, 390 eV in PBEsol and 570 eV in LAK. The conductance per area, G, is averaged over the electrons' energies at 300 K, with the atoms at rest, and is summed over 1,463 inequivalent k-points in r²SCAN, which the program refined. With G₁ and G₂ the perfect crystals' ballistic conductances, the specific resistance is 1/G − (1/G₁ + 1/G₂)/2, a formula that takes the arriving electrons' directions to be randomised. 1 fΩ m² is 10⁻¹⁵ Ω m². Those sizes and methods are of the cell with 6.49 guests per nm². The clean boundary has the same cutoffs, in its own repeat.", "structure_found_by": "The clean boundary is flat, ordered and at 0 K. 1,140 trials on interatomic potentials, ranked by the learned potential PET-MAD, proposed its forms, at the crystal's own composition. r²SCAN relaxed the best in a periodic bicrystal, whose boundaries are about 12 Å apart, and this is the lowest that ended soundly, or the simplest that ties with it. It was then set between two perfect crystals at r²SCAN's lattice, which were held at the offset of that bicrystal's grains, and r²SCAN relaxed the 19 Å between them again, in a slab with about 7 Å or more of each. At 1.62 guests per nm², a learned potential proposed the guest's sites, r²SCAN relaxed 2 of them, and the lowest sound one was taken. Each denser cell starts from that site in a smaller repeat, with no new search, so it needn't be the lowest form at its coverage, and whether it would form wasn't calculated. Every cell was relaxed as a bicrystal with guests at one of its two boundaries, whose grains could part and slide, and then between perfect crystals as the clean one was. The guests are an ordered array, and not a random one. The dilute guest had no moment over 0.1 μB, so no cell has spin.", "tests": "On 15 ordered grain boundaries in 11 conductors, 25 Å of each crystal in the slab changed the resistance by at most 0.5%. Relaxing a region about 10 Å thicker around each of those boundaries changed its resistance by at most 2%. As a second code, SIESTA with TBtrans repeated 200 of our smaller ordered boundaries in PBEsol, on the same structures and by the same formula. Of those, 95 had a guest, and 183 were drawn at random. It gave no result on 2 more. Our DFT code's whole resistance differed from SIESTA's by a median 1.3%, and by at most 20%. In seven null tests, in which the guest was the host's own atom in a shaken supercell, the resistance came within 1.5% of the clean boundary's, and our margin for a real change is twice that. Without the refined run, what the guests add in the main method moved by a median 0.2% of the clean boundary's resistance, and by at most 3%, in 51 cells of 19 cases. A null test at copper's coherent twin was then 3.6% off, so without that run the margin is 7% at a boundary that reflects under a tenth.", "lab_check": "We found no usable measurement of what a known amount of an impurity adds to a boundary's resistance. On elemental metals' clean boundaries this method missed its lab check, as in earlier studies, since real polycrystals resisted up to several times as much.", "the_dilute_site": {"about": "In r²SCAN, PBEsol and RPBE, on r²SCAN's structures, scaled to each method's lattice, at a fixed length and at 0 K. A negative energy favours the boundary over the guest's lowest such site in the bulk. In 20 tests, twice the area moved such an energy by about 0.04 eV on average (3 to 6% of the mean size), and by 0.2 eV at most. The lab check above isn't of these energies.", "sort": "in place of Ru", "distance_from_the_boundary's_plane_A": 1.1, "segregation_energy_eV": {"r²SCAN": -0.89, "PBEsol": -1.05, "RPBE": -0.88}}, "by_coverage": [{"guests_per_nm2": 1.62, "guests'_spacing_along_their_rows_and_between_those_A": [8.4, 7.3], "doubts": ["Some of these results are doubtful; see the notes after them."], "results": {"r²SCAN": {"specific_resistance_fOhm_m2": 1.56, "conductance_per_fOhm_m2": 0.4389, "perfect_crystal's_ballistic_conductance_per_fOhm_m2": 1.39, "percent_of_channels_reflected": 68.4, "program's_estimate_of_the_k_sum's_error_in_the_conductance_percent": 0.7}, "PBEsol": {"specific_resistance_fOhm_m2": 1.49, "conductance_per_fOhm_m2": 0.4521, "perfect_crystal's_ballistic_conductance_per_fOhm_m2": 1.38, "percent_of_channels_reflected": 67.3, "program's_estimate_of_the_k_sum's_error_in_the_conductance_percent": 0.8}, "LAK": {"specific_resistance_fOhm_m2": 1.65, "conductance_per_fOhm_m2": 0.4222, "perfect_crystal's_ballistic_conductance_per_fOhm_m2": 1.39, "percent_of_channels_reflected": 69.5, "program's_estimate_of_the_k_sum's_error_in_the_conductance_percent": 0.8}}, "clean_boundary's_specific_resistance_fOhm_m2": {"r²SCAN": 1.5, "PBEsol": 1.5, "LAK": 1.53}, "added_resistance_fOhm_m2": {"r²SCAN": 0.06, "PBEsol": -0.01, "LAK": 0.12}, "added_as_percent_of_the_clean": {"r²SCAN": 4, "PBEsol": 0, "LAK": 8}, "agreement": "The change is within our margin of 3% in some of the methods.", "in_r²SCAN": {"guest's_neighbours_within_1.25_times_its_shortest_bonds_A": {"Ru": [2.27, 2.71, 2.72], "Al": [2.34, 2.69, 2.7, 2.78]}, "widening_over_the_clean_boundary_A": 0.07, "grains'_slide_from_the_start_A": 0.03, "largest_change_in_a_distance_under_3.5_A_from_the_start_A": 0.03, "guest's_Bader_charge_e": -0.95}, "notes_on_the_results": {"doubts": ["The methods differ by more than twofold on what the guest adds, so its size is unsettled.", "In r²SCAN and PBEsol and LAK this cell or the clean one lacks the second, refined self-consistent run, so their difference is less sure."]}}, {"guests_per_nm2": 3.24, "guests'_spacing_along_their_rows_and_between_those_A": [4.2, 7.3], "doubts": ["Some of these results are doubtful; see the notes after them."], "results": {"r²SCAN": {"specific_resistance_fOhm_m2": 1.63, "conductance_per_fOhm_m2": 0.4254, "perfect_crystal's_ballistic_conductance_per_fOhm_m2": 1.39, "percent_of_channels_reflected": 69.3, "program's_estimate_of_the_k_sum's_error_in_the_conductance_percent": 0.8}, "PBEsol": {"specific_resistance_fOhm_m2": 1.48, "conductance_per_fOhm_m2": 0.4535, "perfect_crystal's_ballistic_conductance_per_fOhm_m2": 1.39, "percent_of_channels_reflected": 67.3, "program's_estimate_of_the_k_sum's_error_in_the_conductance_percent": 0.8}, "LAK": {"specific_resistance_fOhm_m2": 1.8, "conductance_per_fOhm_m2": 0.3965, "perfect_crystal's_ballistic_conductance_per_fOhm_m2": 1.39, "percent_of_channels_reflected": 71.5, "program's_estimate_of_the_k_sum's_error_in_the_conductance_percent": 0.8}}, "clean_boundary's_specific_resistance_fOhm_m2": {"r²SCAN": 1.5, "PBEsol": 1.5, "LAK": 1.53}, "added_resistance_fOhm_m2": {"r²SCAN": 0.13, "PBEsol": -0.01, "LAK": 0.27}, "added_as_percent_of_the_clean": {"r²SCAN": 8, "PBEsol": -1, "LAK": 18}, "agreement": "The change is within our margin of 3% in some of the methods.", "in_r²SCAN": {"guest's_neighbours_within_1.25_times_its_shortest_bonds_A": {"Ru": [2.33, 2.47], "Al": [2.39, 2.4, 2.81]}, "widening_over_the_clean_boundary_A": 0.32, "grains'_slide_from_the_start_A": 0.4, "largest_change_in_a_distance_under_3.5_A_from_the_start_A": 0.87, "guest's_Bader_charge_e": -0.97}, "notes_on_the_results": {"doubts": ["From its start at the searched site the grains slid by 0.4 Å, and neighbours' distances changed by up to 0.9 Å. So the boundary has changed its form, and the added resistance includes that.", "The methods differ by more than twofold on what the guest adds, so its size is unsettled.", "In r²SCAN and PBEsol and LAK this cell or the clean one lacks the second, refined self-consistent run, so their difference is less sure."]}}, {"guests_per_nm2": 6.49, "guests'_spacing_along_their_rows_and_between_those_A": [4.2, 3.7], "doubts": ["Some of these results are doubtful; see the notes after them."], "results": {"r²SCAN": {"specific_resistance_fOhm_m2": 3.72, "conductance_per_fOhm_m2": 0.2255, "perfect_crystal's_ballistic_conductance_per_fOhm_m2": 1.39, "percent_of_channels_reflected": 83.8, "program's_estimate_of_the_k_sum's_error_in_the_conductance_percent": 0.9}, "PBEsol": {"specific_resistance_fOhm_m2": 3.45, "conductance_per_fOhm_m2": 0.24, "perfect_crystal's_ballistic_conductance_per_fOhm_m2": 1.39, "percent_of_channels_reflected": 82.7, "program's_estimate_of_the_k_sum's_error_in_the_conductance_percent": 0.9}, "LAK": {"specific_resistance_fOhm_m2": 4.08, "conductance_per_fOhm_m2": 0.2081, "perfect_crystal's_ballistic_conductance_per_fOhm_m2": 1.39, "percent_of_channels_reflected": 85.0, "program's_estimate_of_the_k_sum's_error_in_the_conductance_percent": 0.9}}, "clean_boundary's_specific_resistance_fOhm_m2": {"r²SCAN": 1.5, "PBEsol": 1.5, "LAK": 1.53}, "added_resistance_fOhm_m2": {"r²SCAN": 2.21, "PBEsol": 1.95, "LAK": 2.56}, "added_as_percent_of_the_clean": {"r²SCAN": 147, "PBEsol": 130, "LAK": 167}, "agreement": "All 3 methods with a value have it raise the resistance, by 130% to 167%.", "in_r²SCAN": {"guest's_neighbours_within_1.25_times_its_shortest_bonds_A": {"Al": [2.49, 2.5], "Ru": [2.66, 2.69]}, "widening_over_the_clean_boundary_A": 1.35, "grains'_slide_from_the_start_A": 1.33, "largest_change_in_a_distance_under_3.5_A_from_the_start_A": 2.07, "guest's_Bader_charge_e": -0.84}, "notes_on_the_results": {"doubts": ["From its start at the searched site the grains slid by 1.3 Å, and neighbours' distances changed by up to 2.1 Å. So the boundary has changed its form, and the added resistance includes that.", "In r²SCAN and PBEsol and LAK this cell or the clean one lacks the second, refined self-consistent run, so their difference is less sure."]}}], "the_boundary": {"about": "In r²SCAN, for the clean boundary in the periodic bicrystal. A bond joins unlike atoms within 3.23 Å. An atom is disturbed if its neighbours lie, as a root mean square, over a tenth of the shortest bond from their places in either grain.", "lattice_constants_A": [2.983, 2.983, 2.983], "energy_J_m2": 1.557, "excess_volume_A3_per_A2": 0.43, "repeat's_area_A2": 15.4, "the_boundary's_plane_is": "a mirror", "disturbed_atoms_per_nm2": 32.4, "net_bonds_missing_per_nm2": 13.0, "shortest_distances_A": {"bicrystal": {"Al–Al": 2.92, "Al–Ru": 2.49, "Ru–Ru": 2.32}, "bulk": {"Al–Al": 2.98, "Al–Ru": 2.58, "Ru–Ru": 2.98}}}, "structure_at_6.49_guests_per_nm2": {"guest's_place_among_the_atoms_between_counted_from_0": 9, "repeat_in_the_plane_A": [[4.2186, 0.0, 0.0], [2.1093, 3.6535, 0.0]], "lower_crystal": {"fills_the_heights_below_A": 3.151, "vectors_A": [[-2.1093, 3.6535, 0.0], [-4.2186, 0.0, 0.0], [-2.1093, 1.2178, 1.7223]], "atoms_A": [["Ru", 2.1, -0.073, 6.165], ["Al", 2.1, -0.073, 8.748]]}, "atoms_between_A": [["Al", 4.21, 3.581, 3.582], ["Ru", 2.1, 2.363, 4.44], ["Al", 4.209, 1.145, 5.306], ["Ru", 4.211, 3.58, 6.164], ["Al", 2.099, 2.363, 7.045], ["Ru", 4.21, 1.144, 7.868], ["Al", 4.214, 3.578, 8.729], ["Ru", 2.075, 2.379, 9.707], ["Al", 4.212, 1.149, 10.287], ["Cl", 2.845, 1.919, 12.24], ["Al", 2.844, 3.486, 14.17], ["Ru", 2.84, 1.02, 14.748], ["Al", 4.948, 2.274, 15.727], ["Ru", 2.837, 3.487, 16.588], ["Al", 2.837, 1.049, 17.417], ["Ru", 4.946, 2.269, 18.289], ["Al", 2.836, 3.485, 19.152], ["Ru", 2.835, 1.049, 20.022], ["Al", 4.944, 2.267, 20.866], ["Ru", 2.833, 3.484, 21.738], ["Al", 2.833, 1.05, 22.602]], "upper_crystal": {"fills_the_heights_above_A": 23.027, "vectors_A": [[2.1093, -3.6535, 0.0], [4.2186, 0.0, 0.0], [2.1093, -1.2178, 1.7223]], "atoms_A": [["Ru", 2.832, 1.051, 20.013], ["Al", 2.832, 1.051, 22.596]]}}, "run_times": ["r²SCAN relaxation between two leads, in our DFT code, 2 runs (37 atoms): 12 to 72 s each on 16 vCPUs (AMD EPYC).", "r²SCAN relaxation of a bicrystal and its third vector, in our DFT code, 2 runs (112 atoms): 30 to 52 s each on 32 vCPUs (AMD EPYC, Intel Xeon).", "r²SCAN relaxation between two leads, in our DFT code, 2 runs (74 to 144 atoms): 99 to 296 s each on 32 vCPUs (AMD EPYC 9755).", "r²SCAN transmission in our DFT code, 2 runs (110 to 216 atoms): 68 to 219 s each on one H100.", "PBEsol transmission in our DFT code (216 atoms): 198 s on one H100.", "LAK transmission in our DFT code (216 atoms): 332 s on one H100.", "r²SCAN transmission in our DFT code, 2 runs (55 atoms): 186 to 659 s each on 16 vCPUs (AMD EPYC, Intel Xeon).", "PBEsol transmission in our DFT code, 2 runs (55 atoms): 156 to 1,119 s each on 16 vCPUs (AMD EPYC 9755, Intel Xeon 6975P-C).", "LAK transmission in our DFT code, 2 runs (55 atoms): 338 to 1,802 s each on 16 vCPUs (Intel Xeon, Intel Xeon 6975P-C).", "r²SCAN relaxation of a bicrystal and its third vector, in our DFT code, 4 runs (28 to 56 atoms): 13 to 178 s each on 16 vCPUs (Intel Xeon, Intel Xeon 6975P-C).", "PBEsol transmission in our DFT code (110 atoms): 1,289 s on 32 vCPUs (AMD EPYC 9755).", "LAK transmission in our DFT code (110 atoms): 2,334 s on 32 vCPUs (Intel Xeon)."]}